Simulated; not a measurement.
{"formula": "ZnGeP2", "space_group": "I-42d", "property": "point defect", "of": {"defect": "P vacancy"}, "method": {"name": "DD-RSH-CAM supercell at one k-point, with the atoms held where r²SCAN left them after a search in PBEsol, and corrected for its size", "program": "VASP 6.6.1, with our DFT code for the band gap and the permittivities, and pydefect 0.10.1 for the correction", "known_error": "Seven anion vacancies' levels were 0.2 eV from measured ones on average."}, "notes": ["Charges from +3 to −1 were calculated, in a supercell of 48 atoms whose images lie 10.1 Å apart. There, at one mean-value k-point, away from Γ, VASP relaxed twelve defect structures with PBEsol, and then, with r²SCAN, the best at each charge that the defect held. A relaxation stops, often at its first step in the second functional, once it is predicted to gain under 4 meV more in the first or 8 meV in the second, and that gain is counted. One that runs out of steps may have up to 50 meV left. The size correction (after Kumagai and Oba) uses a static permittivity of 12.1 to 12.4 by axis.", "The remaining notes are on the crystal's structure and ground state.", "The gap in r²SCAN is typically 20 to 30% too narrow, by our tests."], "caution": "Some of these results are doubtful; see the notes after them.", "structure": {"cell": {"a": 5.447, "c": 10.73}, "sites": [["Zn", "4a", 0, 0, 0], ["Ge", "4b", 0, 0, 0.5], ["P", "8d", 0.2542, 0.25, 0.125]], "relaxed_in": "r²SCAN", "starting_structure": "a measured one from the Crystallography Open Database"}, "values": {"host_band_gap_eV": 1.91, "stable_charges": [1, 0, -1], "transition_levels": [{"charges": "+1/0", "above_valence_band_eV": 0.55, "below_conduction_band_eV": 1.36}, {"charges": "0/-1", "above_valence_band_eV": 0.92, "below_conduction_band_eV": 0.99}]}, "ground_state": {"method": "r²SCAN", "program": "our DFT code", "energy_above_hull_meV_per_atom": 0, "magnetic_order": "none"}, "notes_on_the_results": {"notes": ["VASP then ran DD-RSH-CAM on three of the defect's structures and on the perfect cell, with the atoms held. Those are the states that were stable in r²SCAN or might become so, and the hybrid hasn't tested any other charge. The valence-band top is the perfect cell's highest level, moved by r²SCAN's step from its k-point to the true top, and the gap of 1.9 eV is DD-RSH-CAM's by our DFT code. DD-RSH-CAM's share of exact exchange falls from 100% at short range to 10% at long range, which is the inverse of the crystal's electronic permittivity, and is half way between at 0.4 Å.", "As the Fermi level rises through the gap, the defect's charge goes from +1 to 0, then −1. (+1/0) lies 0.55 eV above the valence-band top and 1.36 eV below the conduction-band bottom. (0/−1) lies 0.92 eV above the valence-band top and 0.99 eV below the conduction-band bottom.", "Counting from the valence-band top, the study from r²SCAN's energies, in HSE06's gap of 1.9 eV, has (+1/0) at 0.50 eV; (0/−1) at 0.90 eV. That puts (+1/0) 1.39 eV and (0/−1) 0.99 eV below HSE06's conduction-band bottom. Not all of that study's levels are settled.", "At a charge of +1, its 2 nearest Ge (at first 2.33 Å away) move about 0.2 Å inwards, and its 2 nearest Zn (at first 2.36 Å away) move about 0.35 Å outwards. At a charge of 0, with one unpaired electron and 47% of the atoms' spin on two Ge, its 2 nearest Ge (at first 2.33 Å away) move about 0.25 Å inwards, and its 2 nearest Zn (at first 2.36 Å away) move about 0.35 Å outwards. At a charge of −1, its 2 nearest Ge (at first 2.33 Å away) move about 0.35 Å inwards, and its 2 nearest Zn (at first 2.36 Å away) move about 0.25 Å outwards.", "The remaining notes are on the crystal's structure and ground state.", "Learned potentials relaxed some other structures of this formula and put them higher, and DFT didn't calculate them, so one may still be lower."]}, "run_times": {"this_property": ["Our DFT code, r²SCAN DFPT permittivity and Born charges with their ground state (8 atoms, 5×5×5 k-mesh, 6×6×6 k-mesh for the field's response in a reduced basis): 2.5 min on 16 vCPUs (Intel Xeon).", "Our DFT code, RPA@r²SCAN dielectric matrix at one q-point with its ground state (8 atoms, 4 k-points, 664 empty bands, 150 eV screening cutoff): 39 s on 16 vCPUs (Intel Xeon).", "Our DFT code, DD-RSH-CAM single point (8 atoms, 5×5×5 k-mesh): 64 s on 16 vCPUs (Intel Xeon).", "Our DFT code, DD-RSH-CAM's screened stand-in single point with band energies (8 atoms, 5×5×5 k-mesh, bands at 3 k-points): 45 s on 16 vCPUs (Intel Xeon).", "Our DFT code, r²SCAN single point (8 atoms, 75 k-points): 3 s on 4 vCPUs (AMD EPYC).", "Our DFT code, HSE06 single point with band energies (8 atoms, 5×5×5 k-mesh, bands at 3 k-points): 34 s on 16 vCPUs (AMD EPYC).", "Our DFT code, r²SCAN single point with band energies (8 atoms, 147 k-points, bands at 4 k-points): 4 s on 4 vCPUs (AMD EPYC).", "Our DFT code, r²SCAN DFPT Γ-point phonons, permittivity and Born charges with their ground state (8 atoms, 5×5×5 k-mesh, 6×6×6 k-mesh for the field's response in a reduced basis): 2.2 min on 16 vCPUs (Intel Xeon).", "pydefect, finite-size charge corrections, 13 runs: 1 to 3 s each on 4 vCPUs, summing to 25 s.", "Its runs, timed or not, include those on the perfect crystal, and the semilocal search for the defect's structures."]}}